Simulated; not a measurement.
{"material": "amorphous SiO₂/largely crystalline HfO₂ with an oxide layer of 75% Ba and 25% Lu", "family": "dipole layers between amorphous silica and largely crystalline hafnia", "design": {"dopant": "Ba", "codopant": "Lu", "share": 25}, "added_cations_1e14_per_cm2": {"Ba": 5.44, "Lu": 1.81}, "method": "Learned potentials made this structure. NEP89 quenched the two films, and PET-MAD relaxed them, and then, with every mass set to 25 u, melted the middle of the stack at 5000 K, held it at 3200 K for 4.5 ps, cooled it to 1400 K in 9 ps and then to 100 K, and relaxed it. r²SCAN at 500 eV (PAW, Γ point, dipole correction) then relaxed it for up to 12 steps, towards 0.12 eV/Å. Atoms tagged 0 stayed where the potentials put them, and those tagged 2 moved as one body. The undoped stacks' and crystalline oxides' values were calculated beforehand in the DFT code, with the same PAW files. A threshold shift is the vacuum step of a blank, which is the same stack with a layer of HfO₂, less this stack's.", "check_against_measurements": "This method missed its check: for six elements, differences between mean shifts were 0.32 V off, where 0.25 was allowed and predicting no change gives 0.44. That supports a large change's direction, and not its size. The other quantities are unchecked. No measured shift was compared for Ba. No measured shift was compared for Lu.", "limits": "There is no silicon channel, gate metal or fixed charge, and the layer was put at the interface by hand. The potentials have no explicit long-range electrostatics. PET-MAD's energies favour large dipoles more than r²SCAN's do, so it probably exaggerates differences between layers. The slab's free faces can set its gap. The melt's height is fixed by an assumed volume for each oxide, which the added thickness mostly repeats.", "note": "This is one small glass. Its step scatters from glass to glass by 0.6 to 1.2 V, depending on the layer, so only the mean of many is a prediction. A state's shares are as the DFT code divides it among the atoms, and another division would give other shares.", "zero_of_the_shifts": "The blank only adds HfO₂ to HfO₂, which should shift nothing, yet its vacuum step lies 0.26 ± 0.05 V from that of the stack with no layer, for an unknown cause. So the zero of these shifts is unsure by about that much, and those from the blank were mostly more negative than the measured ones.", "threshold_shift_of_all_cells_V": {"mean": -1.091, "standard_error": 0.083, "cells": 128, "mean_from_the_stack_with_no_layer": -0.827}, "r2SCAN": {"vacuum_step_hafnia_less_silica_eV": -0.18, "slab_gap_eV": 4.257, "highest_filled_state_shares": {"O": 0.9, "Si": 0.01, "Hf": 0.01, "Lu": 0.06, "Ba": 0.02}, "lowest_empty_state_shares": {"O": 0.69, "Si": 0.17, "Hf": 0.05, "Lu": 0.01, "Ba": 0.09}, "threshold_shift_V": -1.364, "largest_force_left_eV_per_angstrom": 0.099, "dopants": {"Ba": {"effective_coordination_number": 5.87, "oxygen_bond_angstrom": 2.686, "share_of_its_oxygens_on_Si": 0.38, "share_of_its_oxygens_on_Hf": 0.69}, "Lu": {"effective_coordination_number": 5.87, "oxygen_bond_angstrom": 2.2, "share_of_its_oxygens_on_Si": 0.27, "share_of_its_oxygens_on_Hf": 0.82}}, "Si_O_Si_bridges": 45, "oxygens_on_one_Si": 7, "O_O_bonds": 0}, "structure_from_the_learned_potentials": {"cell_angstrom": [10.5, 10.5, 30.0], "elements": "O Si Si Si O O O Si O O O O O O O Si O O Si Si O O Si O O Si O O Si O Si O Si O Si O O O Si O O O O O Si Si O O O Si O O O O Si O O Si O O O O O Si O Si O Si Si Si O O O O O Hf O Hf O O Hf Hf Hf Hf Hf O O O Hf O O O O Hf O Hf O O O O O O O O O O O O O Hf O Hf Hf O Hf Hf O O O O Hf Hf O O O Hf O O Hf O Hf Hf Hf O O O Hf O O O O Hf O O O O O Lu Ba Ba O Ba O O O Ba O Ba O Lu Ba", "tags": "11101010011010101100010010001110100001111110111101101010100001010011101011112111111121212122222122121222122212212221111121112221112222112212212111111111111111111", "positions_angstrom": [[10.223, 8.281, 14.996], [6.294, 9.631, 10.67], [2.795, 6.22, 11.2], [6.634, 8.382, 7.749], [5.511, 1.577, 13.122], [3.826, 2.789, 9.064], [7.552, 10.438, 11.279], [9.465, 2.589, 8.516], [0.504, 2.255, 8.052], [8.334, 9.878, 16.325], [1.733, 7.204, 10.403], [0.215, 10.23, 8.01], [5.951, 8.411, 11.674], [9.564, 5.928, 6.329], [5.064, 0.243, 10.756], [0.152, 10.073, 6.374], [0.416, 2.766, 12.198], [6.679, 3.39, 11.454], [8.408, 1.641, 6.08], [4.251, 2.934, 7.524], [5.741, 6.997, 7.75], [5.625, 6.992, 14.001], [5.97, 5.375, 7.671], [7.142, 5.053, 6.608], [8.088, 5.586, 11.146], [5.689, 0.572, 6.342], [8.088, 7.968, 7.205], [10.138, 7.206, 8.639], [0.06, 1.629, 11.104], [2.0, 5.232, 12.223], [6.697, 4.878, 10.752], [8.391, 1.663, 7.714], [3.251, 3.578, 10.31], [6.766, 9.087, 9.191], [2.854, 0.858, 6.387], [1.548, 0.157, 5.715], [4.211, 0.313, 5.672], [1.206, 0.822, 10.253], [0.151, 6.772, 10.112], [8.44, 6.539, 13.759], [3.58, 5.188, 10.211], [8.368, 9.747, 13.722], [1.674, 3.462, 10.394], [4.683, 4.481, 7.224], [9.327, 9.682, 15.093], [5.308, 7.119, 12.441], [5.65, 5.785, 11.586], [9.425, 2.233, 10.104], [3.076, 2.492, 6.462], [6.694, 2.776, 12.979], [0.081, 5.181, 10.284], [6.43, 4.784, 9.107], [9.875, 7.347, 11.476], [9.149, 4.119, 8.12], [9.066, 6.13, 12.341], [2.651, 0.53, 7.998], [3.668, 7.254, 12.111], [9.586, 7.378, 7.106], [9.504, 0.503, 5.681], [8.792, 3.213, 5.681], [6.974, 1.133, 5.491], [3.968, 2.739, 11.502], [6.045, 9.573, 6.836], [4.412, 1.233, 11.889], [5.433, 1.809, 7.378], [8.686, 4.574, 6.626], [9.97, 0.421, 12.03], [8.421, 0.34, 12.558], [0.735, 4.332, 11.564], [1.196, 0.878, 8.631], [8.061, 1.849, 13.109], [10.424, 8.464, 6.209], [8.493, 10.339, 20.243], [3.078, 2.7, 18.709], [1.481, 2.618, 20.909], [9.793, 6.372, 15.708], [10.17, 1.298, 22.694], [3.196, 4.021, 20.34], [4.889, 8.114, 20.788], [6.898, 5.495, 19.294], [4.798, 1.515, 18.54], [10.271, 3.856, 20.317], [10.213, 9.309, 20.292], [5.039, 6.501, 18.95], [6.67, 5.077, 24.082], [9.938, 5.416, 19.157], [4.921, 9.029, 24.447], [4.828, 2.58, 20.798], [4.921, 7.661, 22.976], [2.575, 2.344, 15.278], [3.166, 3.827, 22.497], [6.67, 6.545, 22.688], [10.173, 3.827, 22.5], [10.169, 5.076, 24.085], [3.168, 1.298, 22.691], [6.805, 9.203, 20.381], [4.917, 3.78, 24.447], [1.422, 9.026, 24.448], [6.505, 8.042, 18.733], [10.169, 6.546, 22.692], [3.202, 0.1, 18.934], [1.422, 3.779, 24.459], [1.419, 0.969, 24.509], [8.42, 0.972, 24.508], [5.005, 1.092, 16.566], [8.416, 6.224, 24.506], [6.677, 3.825, 22.499], [4.921, 0.97, 24.501], [1.465, 5.106, 20.58], [4.92, 2.411, 22.976], [6.677, 9.074, 22.493], [1.536, 1.326, 19.342], [1.419, 7.661, 22.974], [1.419, 6.222, 24.506], [8.42, 7.663, 22.974], [1.323, 6.468, 19.069], [8.393, 3.055, 20.721], [0.975, 6.228, 16.857], [0.097, 2.694, 18.745], [1.454, 7.815, 20.79], [10.17, 10.323, 24.08], [3.063, 9.079, 20.344], [10.369, 7.965, 18.766], [6.458, 3.817, 14.142], [3.172, 6.547, 22.692], [6.672, 10.326, 24.078], [10.172, 9.075, 22.492], [1.438, 10.383, 20.798], [6.499, 3.837, 20.32], [8.445, 7.851, 20.799], [1.419, 2.414, 22.983], [8.422, 2.415, 22.981], [3.169, 10.322, 24.078], [8.425, 3.781, 24.458], [0.197, 0.043, 18.606], [5.34, 6.083, 16.958], [3.169, 5.075, 24.083], [6.673, 1.297, 22.689], [5.941, 0.146, 19.354], [4.922, 6.223, 24.509], [8.423, 9.029, 24.45], [3.888, 1.038, 14.862], [3.169, 9.074, 22.492], [3.074, 7.847, 18.737], [4.845, 5.175, 20.556], [3.312, 9.733, 15.153], [0.017, 0.267, 14.993], [6.907, 5.581, 15.229], [3.225, 4.64, 16.364], [1.529, 9.184, 16.872], [6.252, 2.888, 18.57], [5.975, 8.832, 16.254], [10.13, 4.953, 12.734], [8.954, 4.609, 15.61], [3.285, 0.541, 12.784], [1.549, 9.195, 12.966], [8.184, 6.936, 16.617], [10.472, 2.75, 14.767], [3.152, 5.375, 18.718], [8.42, 6.863, 18.795], [8.43, 1.326, 18.148]]}, "structure_after_r2SCAN": {"cell_angstrom": [10.5, 10.5, 30.0], "elements": "O Si Si Si O O O Si O O O O O O O Si O O Si Si O O Si O O Si O O Si O Si O Si O Si O O O Si O O O O O Si Si O O O Si O O O O Si O O Si O O O O O Si O Si O Si Si Si O O O O O Hf O Hf O O Hf Hf Hf Hf Hf O O O Hf O O O O Hf O Hf O O O O O O O O O O O O O Hf O Hf Hf O Hf Hf O O O O Hf Hf O O O Hf O O Hf O Hf Hf Hf O O O Hf O O O O Hf O O O O O Lu Ba Ba O Ba O O O Ba O Ba O Lu Ba", "tags": "11101010011010101100010010001110100001111110111101101010100001010011101011112111111121212122222122121222122212212221111121112221112222112212212111111111111111111", "positions_angstrom": [[10.15, 8.033, 14.534], [6.315, 9.72, 10.618], [2.818, 6.277, 11.127], [6.634, 8.382, 7.749], [5.473, 1.392, 12.927], [3.826, 2.789, 9.064], [7.547, 10.63, 11.125], [9.465, 2.589, 8.516], [0.504, 2.255, 8.052], [8.234, 9.497, 15.997], [1.71, 7.265, 10.395], [0.215, 10.23, 8.01], [6.01, 8.556, 11.705], [9.564, 5.928, 6.329], [5.046, 0.274, 10.52], [0.152, 10.073, 6.374], [0.28, 2.961, 12.308], [6.652, 3.383, 11.452], [8.408, 1.641, 6.08], [4.251, 2.934, 7.524], [5.741, 6.997, 7.75], [5.462, 6.942, 13.885], [5.97, 5.375, 7.671], [7.142, 5.053, 6.608], [8.223, 5.401, 10.966], [5.689, 0.572, 6.342], [8.088, 7.968, 7.205], [10.138, 7.206, 8.639], [0.121, 1.824, 11.123], [2.126, 5.297, 12.247], [6.737, 4.84, 10.719], [8.391, 1.663, 7.714], [3.243, 3.596, 10.303], [6.766, 9.087, 9.191], [2.854, 0.858, 6.387], [1.548, 0.157, 5.715], [4.211, 0.313, 5.672], [1.188, 0.886, 10.249], [0.156, 6.798, 10.088], [8.122, 6.506, 13.434], [3.521, 5.206, 10.122], [8.341, 9.657, 13.412], [1.676, 3.412, 10.55], [4.683, 4.481, 7.224], [9.254, 9.409, 14.783], [5.34, 7.198, 12.322], [5.772, 5.902, 11.447], [9.452, 2.35, 10.11], [3.076, 2.492, 6.462], [6.567, 2.684, 12.94], [0.195, 5.214, 10.334], [6.43, 4.784, 9.107], [9.742, 7.435, 11.303], [9.149, 4.119, 8.12], [8.993, 6.198, 12.156], [2.651, 0.53, 7.998], [3.741, 7.352, 11.884], [9.586, 7.378, 7.106], [9.504, 0.503, 5.681], [8.792, 3.213, 5.681], [6.974, 1.133, 5.491], [4.044, 2.805, 11.461], [6.045, 9.573, 6.836], [4.38, 1.224, 11.668], [5.433, 1.809, 7.378], [8.686, 4.574, 6.626], [9.97, 0.599, 11.993], [8.412, 0.424, 12.447], [0.78, 4.446, 11.69], [1.196, 0.878, 8.631], [7.965, 1.838, 13.153], [10.424, 8.464, 6.209], [8.452, 9.943, 19.737], [3.003, 2.28, 18.206], [1.4, 2.207, 20.354], [9.775, 6.047, 15.102], [10.116, 0.881, 22.141], [3.128, 3.618, 19.785], [4.834, 7.685, 20.242], [6.862, 5.118, 18.817], [4.746, 1.174, 18.101], [10.222, 3.437, 19.751], [10.168, 8.898, 19.756], [4.973, 6.14, 18.524], [6.616, 4.66, 23.53], [9.909, 4.988, 18.58], [4.868, 8.612, 23.894], [4.777, 2.163, 20.234], [4.868, 7.244, 22.424], [2.587, 2.214, 14.962], [3.112, 3.41, 21.944], [6.616, 6.128, 22.135], [10.12, 3.409, 21.947], [10.116, 4.658, 23.532], [3.114, 0.88, 22.138], [6.775, 8.817, 19.864], [4.863, 3.363, 23.894], [1.369, 8.609, 23.896], [6.486, 7.648, 18.257], [10.115, 6.128, 22.139], [3.162, -0.311, 18.409], [1.368, 3.362, 23.906], [1.365, 0.551, 23.956], [8.366, 0.555, 23.955], [4.999, 0.768, 16.136], [8.362, 5.807, 23.953], [6.623, 3.407, 21.946], [4.867, 0.553, 23.948], [1.409, 4.696, 20.035], [4.867, 1.994, 22.423], [6.624, 8.657, 21.941], [1.492, 0.905, 18.809], [1.366, 7.243, 22.421], [1.365, 5.805, 23.954], [8.367, 7.246, 22.422], [1.287, 6.037, 18.525], [8.351, 2.646, 20.155], [0.946, 5.84, 16.242], [0.07, 2.306, 18.14], [1.424, 7.393, 20.238], [10.116, 9.906, 23.527], [3.01, 8.67, 19.809], [10.356, 7.55, 18.239], [6.05, 3.658, 14.074], [3.118, 6.129, 22.139], [6.618, 9.909, 23.526], [10.118, 8.658, 21.94], [1.393, 9.969, 20.272], [6.458, 3.46, 19.793], [8.417, 7.462, 20.263], [1.365, 1.996, 22.43], [8.368, 1.998, 22.428], [3.115, 9.905, 23.526], [8.371, 3.363, 23.905], [0.137, -0.361, 18.087], [5.311, 5.833, 16.541], [3.115, 4.658, 23.53], [6.62, 0.88, 22.136], [5.894, -0.258, 18.818], [4.868, 5.805, 23.956], [8.37, 8.612, 23.897], [3.836, 0.857, 14.509], [3.115, 8.657, 21.939], [3.056, 7.439, 18.2], [4.777, 4.762, 20.052], [3.158, 9.574, 14.699], [-0.061, 0.01, 14.814], [6.818, 5.442, 14.981], [3.294, 4.621, 15.591], [1.491, 8.759, 16.406], [6.217, 2.525, 18.051], [5.826, 8.656, 15.971], [10.252, 5.326, 12.801], [8.81, 4.34, 15.08], [3.169, 0.547, 12.433], [1.418, 9.214, 12.652], [8.244, 6.644, 16.166], [10.52, 2.471, 15.121], [3.111, 4.958, 18.148], [8.395, 6.468, 18.282], [8.323, 0.932, 17.715]]}, "run_times": ["melt and quench of 2 cells with the learned potential PET-MAD, 64 runs (161 atoms): 1,954 to 5,116 s each on 4 vCPUs (AMD EPYC, Intel Xeon).", "r²SCAN relaxation, 128 runs (161 atoms): 110 to 1,022 s each on 16 vCPUs (AMD EPYC, Intel Xeon).", "HSE06 single point, 4 runs (161 atoms): 421 to 685 s each on 16 vCPUs (AMD EPYC, Intel Xeon)."]}